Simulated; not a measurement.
{"formula": "CaMg4Pd", "space_group": "Pmma", "property": "electric field gradients and quadrupole couplings", "method": {"name": "r²SCAN", "program": "our DFT code", "known_error": "In our tests on 74 crystals, 83 quadrupole couplings of various elements lay typically 10% from the measured ones, and within 25% four times in five, though small ones can be far off."}, "notes": ["The gradients are for atoms at rest. Vzz is the tensor's principal value of largest size. A coupling is the size of eQVzz/h, for the isotope's tabulated quadrupole moment Q (Stone, IAEA, INDC(NDS)-0833, 2021). A site's number counts its element's sites in the structure's order.", "The gradient at Pd is what is left of large parts that cancel. In our repeats of gradients over 0.3 × 10²¹ V/m² that passed our other checks, our DFT code's and VASP's sizes differed by over a quarter at 3 of 36 sites of Pd and 12 of 55 of Pt."], "caution": "Some of these results are doubtful; see the notes after them.", "structure": {"cell": {"a": 8.812, "b": 4.195, "c": 7.623}, "sites": [["Ca", "2e", 0.25, 0, 0.4059], ["Mg", "2a", 0, 0, 0], ["Mg", "2f", 0.25, 0.5, 0.0433], ["Mg", "4j", 0.0651, 0.5, 0.6997], ["Pd", "2e", 0.25, 0, 0.8027]], "relaxed_in": "r²SCAN", "starting_structure": "a calculated one from the Alexandria database"}, "values": {"sites": {"Ca": {"Vzz_1e21_V_per_m2": 1.59, "asymmetry": 0.61, "isotope": "43Ca", "quadrupole_coupling_size_MHz": 1.57, "highest_NQR_line_MHz": 0.322}, "Mg1": {"Vzz_1e21_V_per_m2": -2.29, "asymmetry": 0.06, "Vzz_axis": "towards a neighbouring Pd", "isotope": "25Mg", "quadrupole_coupling_size_MHz": 11.0, "highest_NQR_line_MHz": 3.31}, "Mg2": {"Vzz_1e21_V_per_m2": 0.73, "asymmetry": 0.16, "Vzz_axis": "along a", "isotope": "25Mg", "quadrupole_coupling_size_MHz": 3.52, "highest_NQR_line_MHz": 1.05}, "Mg3": {"Vzz_1e21_V_per_m2": 0.81, "asymmetry": 0.28, "Vzz_axis": "at 88° to its shortest bond (to Pd)", "isotope": "25Mg", "quadrupole_coupling_size_MHz": 3.91, "highest_NQR_line_MHz": 1.16}, "Pd": {"Vzz_1e21_V_per_m2": -2.72, "asymmetry": 0.33, "isotope": "105Pd", "quadrupole_coupling_size_MHz": 43.5, "highest_NQR_line_MHz": 12.8}}}, "ground_state": {"method": "r²SCAN", "program": "our DFT code", "energy_above_hull_meV_per_atom": 11, "magnetic_order": "none"}, "notes_on_the_results": {"notes": ["At Ca and Pd, a coarser mesh of k-points may change the gradient by up to a quarter, or by 0.04 × 10²¹ V/m² where it is small."]}, "run_times": {"this_property": ["Our DFT code, r²SCAN single point with electric field gradients, 2 runs (12 atoms): 8 s (320 k-points) and 15 s (660 k-points) on 16 vCPUs (AMD EPYC)."]}}